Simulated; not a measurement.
{"formula": "Ag2TiO3", "space_group": "C2/c", "property": "surface energy and band edges", "of": {"face": "(0 0 1)", "termination": "O, with O at 0.23 Å and Ag at 0.46 Å beneath it as cut"}, "method": {"name": "r²SCAN on a slab", "program": "dft"}, "notes": ["The cut isn't flat, but goes round some atoms.", "The slab is bare and stoichiometric. A learned potential (PET-OMat) chose its cut and starting positions, from which r²SCAN relaxed it, with its middle held.", "The remaining notes are on the crystal's structure and ground state.", "r²SCAN puts Cu's and Ag's filled d levels too high, so such a compound's gap is typically 0.8 to 1.5 eV too narrow, and can close."], "caution": "Some of these results are doubtful; see the notes after them.", "values": {"surface_energy_J_per_m2": null, "ionisation_energy_eV": null, "electron_affinity_eV": null}, "structure": {"cell": {"a": 17.148, "b": 7.708, "c": 5.001, "beta": 104.95}, "sites": [["Ag", "8f", 0.0945, 0.0939, 0.0846], ["Ag", "8f", 0.2498, 0.3721, 0.2346], ["Ti", "8f", 0.0767, 0.3785, 0.6191], ["O", "4e", 0, 0.4265, 0.25], ["O", "4e", 0, 0.7653, 0.25], ["O", "8f", 0.134, 0.1945, 0.5372], ["O", "8f", 0.1352, 0.4314, 0.9892]], "relaxed_in": "r²SCAN", "starting_structure": "a measured one from the Crystallography Open Database", "slab": {"atoms": 120, "thickness_A": 24.2, "surface_cell": {"a": 7.71, "b": 9.4, "gamma": 114.2}}}, "ground_state": {"method": "r²SCAN", "program": "dft", "energy_above_hull_meV_per_atom": 9, "magnetic_order": "none"}, "notes_on_the_results": {"notes": ["More than 3.5 Å below the face, neighbouring atoms move 0.5 Å against each other as the slab relaxes, so it may no longer be a piece of this crystal. So its figures are unreliable, and none is given as a value.", "The cut breaks 6.1 Ag–O (2.28 to 2.32 Å) and 6.1 Ti–O (1.91 to 2.01 Å) bonds per nm², besides 7.6 Ag–Ag (2.89 to 3.18 Å) and 3.0 Ag–O (3.08 Å) contacts, for the two new faces together."], "on_the_method": {"known_error": "None applies, since it gives no value."}}, "run_times": {"this_property": ["The learned potential PET-OMat, first guess at the structure, which DFT may not use (24 atoms): 16 s on 4 vCPUs (Intel Xeon).", "The learned potential PET-OMat, screening and relaxations of candidate slabs, 3 runs (at most 128 atoms): from 1.9 min (1 face) to 18 min (16 faces) on 16 vCPUs (AMD EPYC), summing to 23 min.", "r²SCAN relaxation in a fixed cell (72 atoms, 4 k-points, cell with vacuum, 8 steps): 6 s on one H100 GPU.", "r²SCAN relaxation in a fixed cell, 6 runs (cell with vacuum): from 43 s (48 atoms, 8 k-points, 8 steps) to 2.7 min (72 atoms, 8 k-points, 10 steps) on 16 vCPUs (Intel Xeon), summing to 10 min.", "r²SCAN relaxation in a fixed cell (48 atoms, 8 k-points, cell with vacuum, 8 steps): 1.7 min on 4 vCPUs (AMD EPYC 9R45).", "r²SCAN single point, 5 runs: from 15 s (24 atoms, 48 k-points) to 2.4 min (72 atoms, 9 k-points, cell with vacuum) on 4 vCPUs, summing to 5.2 min.", "r²SCAN single point, 10 runs (cell with vacuum): from 21 s (72 atoms, 4 k-points) to 94 s (120 atoms, 9 k-points) on 16 vCPUs, summing to 7.7 min.", "r²SCAN single point with band energies, 4 runs (cell with vacuum): from 2.2 min (72 atoms, 12 k-points, bands at 22 k-points) to 3.6 min (120 atoms, 9 k-points, bands at 17 k-points) on 16 vCPUs (Intel Xeon), summing to 11 min.", "r²SCAN single point with band energies, 2 runs (24 atoms, bands at 1 k-point): 15 s (32 k-points) and 15 s (30 k-points) on 4 vCPUs (Intel Xeon).", "HSE06 single point with band energies (24 atoms, 32 k-points, bands at 1 k-point): 37 s on 16 vCPUs (AMD EPYC).", "HSE06 single point, 3 runs (cell with vacuum): from 1.9 min (48 atoms, 6 k-points) to 4.3 min (72 atoms, 4 k-points) on 16 vCPUs (Intel Xeon), summing to 8.8 min.", "Together these used 17 vCPU-hours and 6 s of an H100.", "These runs were for 4 cuts of its faces together."]}}